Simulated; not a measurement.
{"formula": "AgC2N3", "space_group": "P3_121", "property": "electric field gradients and quadrupole couplings", "method": {"name": "r²SCAN+rVV10", "program": "dft", "known_error": "In our tests on 74 crystals, 83 quadrupole couplings of various elements lay typically 10% from the measured ones, and within 25% four times in five, though small ones can be far off."}, "notes": ["The gradients are for atoms at rest. Vzz is the tensor's principal value of largest size. A coupling is the size of eQVzz/h, for the isotope's tabulated quadrupole moment Q (Stone, IAEA, INDC(NDS)-0833, 2021). A site's number counts its element's sites in the structure's order.", "The remaining notes are on the crystal's structure and ground state.", "The gap in r²SCAN+rVV10 is typically 20 to 30% too narrow, by our tests."], "structure": {"cell": {"a": 3.415, "c": 23.801}, "sites": [["Ag", "3a", 0.3314, 0, "1/3"], ["C", "6c", 0.0746, 0.4921, 0.214], ["N", "3b", 0.2867, 0, "5/6"], ["N", "6c", 0.1433, 0.6336, 0.2598]], "relaxed_in": "r²SCAN+rVV10", "starting_structure": "a calculated one from the Materials Project"}, "values": {"sites": {"Ag": {"Vzz_1e21_V_per_m2": -22.8, "asymmetry": 0.17}, "C": {"Vzz_1e21_V_per_m2": -2.61, "asymmetry": 0.19}, "N1": {"Vzz_1e21_V_per_m2": 7.91, "asymmetry": 0.38, "Vzz_axis": "at 27° to its shortest bond (to C)", "isotope": "14N", "quadrupole_coupling_size_MHz": 3.91, "highest_NQR_line_MHz": 3.3}, "N2": {"Vzz_1e21_V_per_m2": 1.76, "asymmetry": 0.48, "Vzz_axis": "at 80° to its shortest bond (to C)", "isotope": "14N", "quadrupole_coupling_size_MHz": 0.87, "highest_NQR_line_MHz": 0.757}}}, "ground_state": {"method": "r²SCAN+rVV10", "program": "dft", "energy_above_hull_meV_per_atom": 411, "magnetic_order": "none"}, "notes_on_the_results": {"notes": ["By Löwdin's projections, N1's p orbital along the axis of Vzz holds 1.13 electrons, and the two across it 1.48 each on average; N2's p orbital along the axis of Vzz holds 1.27 electrons, and the two across it 1.37 each on average. These counts move charge from anions to cations, so they compare only between sites with like neighbours, and to about 0.03 electron. They can explain a change of tens of percent in a gradient, but no smaller one."]}, "run_times": {"this_property": ["r²SCAN+rVV10 single point with electric field gradients (18 atoms, 225 k-points): 9 s on 16 vCPUs (Intel Xeon).", "r²SCAN+rVV10 single point (18 atoms, 225 k-points): 8 s on 16 vCPUs (AMD EPYC).", "Together these used 4.5 vCPU-minutes."]}}